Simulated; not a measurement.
{"formula": "Cs2KPbF8", "space_group": "P2/m", "property": "relaxed structure and formation energy", "method": {"name": "r²SCAN", "program": "dft", "known_error": "On oxides and halides in our tests, it missed measured formation enthalpies by 0.07 eV per atom and volumes by 1% on average. Its competing phases and elements may have used any of our builds. Put on one zero, their energies agreed within 0.13 meV per atom in nine of ten, but about one magnetic run in fifty ended in another state."}, "notes": ["A learned potential took the relaxation's first steps, and DFT finished it. No distortion of lower symmetry was looked for, except any that an order of spins or orbitals brings, so the crystal may be unstable against one.", "The values with spin–orbit coupling rest on a further run, with no atom moved and the spins started along c. All the others leave it out. In our tests on four compounds of Pb, formation energies lay 0.12 eV per atom below measured enthalpies on average without the coupling, and 0.03 below with it.", "The hull is built from a list of measured and predicted phases of these elements, in the same method. Most of those were relaxed by a learned potential and then loosely by DFT, which in a few left the potential's cell as it was.", "Without spin–orbit coupling, which lowers free atoms of Tl, Pb, Bi and Po, the cohesive energy is too high.", "A label such as F1 counts that element's sites, in the structure's order.", "The formation energy is relative to bcc Cs, bcc K, fcc Pb and F₂ molecules.", "Our list of phases has no other structure of this formula, so none was compared.", "Where the moments lie on non-metals, the gap in r²SCAN can be far narrower than a hybrid functional's.", "r²SCAN can choose the wrong magnetic order, or give one to a crystal that really has none."], "caution": "Some of these results are doubtful; see the notes after them.", "structure": {"cell": {"a": 5.024, "b": 8.223, "c": 6.265, "beta": 96.5}, "sites": [["Cs", "2i", 0, 0.2537, 0], ["K", "1g", 0.5, 0, 0.5], ["Pb", "1h", 0.5, 0.5, 0.5], ["F", "2m", 0.013, 0, 0.6576], ["F", "2n", 0.1261, 0.5, 0.3244], ["F", "4o", 0.4253, 0.3102, 0.709]], "relaxed_in": "r²SCAN", "before_relaxation": {"source": "a calculated one from the Alexandria database", "space_group": "P2/m", "cell": {"a": 5.236, "b": 8.335, "c": 6.256, "beta": 95.43}, "sites": [["Cs", "2i", 0, 0.2563, 0], ["K", "1g", 0.5, 0, 0.5], ["Pb", "1h", 0.5, 0.5, 0.5], ["F", "2m", 0.0025, 0, 0.6596], ["F", "2n", 0.1354, 0.5, 0.326], ["F", "4o", 0.4228, 0.3104, 0.7122]]}}, "values": {"formation_energy_eV_per_atom": -2.438, "energy_above_hull_meV_per_atom": 66, "cohesive_energy_eV_per_atom": 3.44, "band_gap_eV": 2.25, "gap_is_direct": true, "least_direct_gap_eV": 2.25, "density_g_per_cm3": 4.29, "volume_Å3_per_atom": 21.43, "magnetic_order": "ferromagnetic", "kind_of_order_is_decided_in_this_method": false, "net_moment_μB_per_formula_unit": 1.0, "formation_energy_with_spin_orbit_eV_per_atom": -2.414, "band_gap_with_spin_orbit_eV": 2.24, "dimensions_of_bonding": 3, "is_polar": false, "nearest_neighbours_Å": {"F–F": 1.96, "Pb–F": 2.07, "K–F": 2.65, "Cs–F": 2.89}, "neighbours": {"Cs": "8 F (2 at 2.89, 4 at 3.00 and 2 at 3.27 Å)", "K": "8 F (2 at 2.65, 2 at 2.74 and 4 at 2.91 Å)", "Pb": "6 F (2 at 2.07 and 4 at 2.10 Å) [PbF₆ octahedron, angles 83 to 97°]", "F1": "1 F at 1.96 Å, 2 K at 2.65 and 2.74 Å and 2 Cs at 3.00 Å", "F2": "1 Pb at 2.07 Å and 2 Cs at 2.89 Å", "F3": "1 Pb at 2.10 Å, 1 K at 2.91 Å and 2 Cs at 3.00 and 3.27 Å"}, "lowest_mixture_of_other_formulas": [{"formula": "Cs2PbF6", "space_group": "P-3m1", "share_of_atoms": 0.75, "formation_energy_eV_per_atom": -2.656, "structure_is_by_analogy": true}, {"formula": "KF2", "space_group": "I4/mmm", "share_of_atoms": 0.25, "formation_energy_eV_per_atom": -2.048, "structure_is_from": "our own calculations"}], "energy_above_that_mixture_meV_per_atom": 66}, "notes_on_the_results": {"notes": ["The lowest orders that were compared lie within 1 meV per magnetic atom of each other, so in this method the crystal would order only below about 10 K, if at all, unless other pairs of spins couple more strongly.", "The magnetic order is undecided, since the lowest states are too close to rank with confidence.", "The gap depends on the order: in r²SCAN and on the same k-points, another state, with opposed spins and no net moment, has a gap that is 0.06 eV wider.", "The band gap is direct, at Γ. Both edges of the gap belong to the minority spin."]}, "run_times": {"relaxation_and_ground_state": ["The learned potential PET-MAD, first guess at the structure, which DFT may not use (12 atoms): 15 s on 4 vCPUs (Intel Xeon).", "r²SCAN single point, 20 runs: from 8 s (12 atoms, 24 k-points, light settings) to 37 s (24 atoms, 16 k-points, spin-polarised, light settings) on 4 vCPUs (Intel Xeon), summing to 6.7 min.", "r²SCAN single point, 2 runs (spin-polarised): 16 s (12 atoms, 160 k-points) and 16 s (24 atoms, 80 k-points) on 16 vCPUs (Intel Xeon).", "r²SCAN relaxation (12 atoms, 36 k-points, spin-polarised, 6 steps): 9 s on 16 vCPUs (Intel Xeon).", "r²SCAN single point (12 atoms, 24 k-points, spin-polarised, light settings): 40 s on 4 vCPUs (Intel Xeon).", "r²SCAN single point with band energies, 2 runs (12 atoms, 160 k-points, spin-polarised): 15 s (bands at 11 k-points) and 18 s (bands at 109 k-points) on 16 vCPUs (Intel Xeon).", "r²SCAN single point with band energies (12 atoms, 24 k-points, bands at 18 k-points, spin-polarised): 20 s on 4 vCPUs (Intel Xeon).", "r²SCAN+SOC single point with band energies (12 atoms, 24 k-points, bands at 18 k-points): 16 s on 16 vCPUs (Intel Xeon).", "Together these used 56 vCPU-minutes."]}}